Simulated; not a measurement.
{"formula": "FeV(PO4)2", "space_group": "P1", "property": "magnetic ground state among collinear orders", "method": {"name": "r²SCAN+U (U = 2.5 eV on Fe and 1 eV on V)", "program": "dft", "known_error": "On oxides and halides with a U in our tests, it told rightly whether a magnet has a net moment or is an antiferromagnet in 158 of 184, missed measured ordered moments by 0.3 μB on average, and gave an order to 10 of 11 that really have none. Its competing phases and elements may have used any of our builds. Put on one zero, their energies agreed within 0.13 meV per atom in nine of ten, but about one magnetic run in fifty ended in another state."}, "notes": ["The moments are spins alone, and a site's is that within a sphere whose radius is about 0.4 of its atom's shortest bond.", "A label such as Fe1 counts that element's sites, in the structure's order.", "In our tests on oxides, the gap in r²SCAN with a U missed measured ones by 0.5 eV on average, and was about as often too wide as too narrow.", "With a U, an order of the d orbitals can distort a crystal far more than it really does."], "caution": "Some of these results are doubtful; see the notes after them.", "values": {"magnetic_order": "ferrimagnetic", "kind_of_order_is_decided_in_this_method": false, "net_moment_μB_per_formula_unit": 1.0, "magnetisation_T": 0.081, "site_moments_μB": {"Fe1": 3.54, "Fe2": 4.0, "Fe3": -3.54, "V1": -1.49, "V2": -0.83, "V3": 0.81, "O8": 0.09, "O23": 0.08, "O4": 0.09, "O1": 0.07, "O21": 0.07, "O6": 0.07}, "list_of_orders": [{"order": "spins opposed in none of the Fe3–V1 pairs at 2.92 Å, none of the Fe1–Fe2 pairs at 2.95 Å, all of the V2–V3 pairs at 4.38 Å, half of the Fe2–Fe3 pairs at 4.95 Å and all of the V1–V2 pairs at 5.02 Å", "energy_meV_per_magnetic_atom": -3.5}, {"order": "spins opposed in none of the Fe3–V1 pairs at 2.92 Å, none of the Fe1–Fe2 pairs at 2.95 Å, all of the V2–V3 pairs at 4.38 Å, none of the Fe2–Fe3 pairs at 4.95 Å and half of the V1–V2 pairs at 5.02 Å", "energy_meV_per_magnetic_atom": -3.1}, {"order": "the ground state's order (spins opposed in none of the Fe3–V1 pairs at 2.92 Å, none of the Fe1–Fe2 pairs at 2.95 Å, all of the V2–V3 pairs at 4.38 Å, all of the Fe2–Fe3 pairs at 4.95 Å and none of the V1–V2 pairs at 5.02 Å)", "energy_meV_per_magnetic_atom": -3.1}, {"order": "spins opposed in all of the Fe3–V1 pairs at 2.92 Å, all of the Fe1–Fe2 pairs at 2.95 Å, all of the V2–V3 pairs at 4.38 Å, none of the Fe2–Fe3 pairs at 4.95 Å and all of the V1–V2 pairs at 5.02 Å", "energy_meV_per_magnetic_atom": -2.3}, {"order": "parallel spins", "energy_meV_per_magnetic_atom": 0}, {"order": "Fe opposed to V (spins opposed in all of the Fe3–V1 pairs at 2.92 Å, none of the Fe1–Fe2 pairs at 2.95 Å, none of the V2–V3 pairs at 4.38 Å, none of the Fe2–Fe3 pairs at 4.95 Å and none of the V1–V2 pairs at 5.02 Å)", "energy_meV_per_magnetic_atom": 3.7}]}, "structure": {"cell": {"a": 8.406, "b": 8.413, "c": 8.484, "alpha": 60.72, "beta": 60.83, "gamma": 61.01}, "sites": [["Fe", "1a", 0, 0, 0], ["Fe", "1a", 0.1442, 0.1418, 0.1458], ["Fe", "1a", 0.5005, 0.4995, 0.5035], ["V", "1a", 0.3576, 0.3589, 0.3606], ["V", "1a", 0.6434, 0.6428, 0.6444], ["V", "1a", 0.8563, 0.8566, 0.8577], ["P", "1a", 0.0409, 0.4586, 0.7521], ["P", "1a", 0.2501, 0.9565, 0.545], ["P", "1a", 0.4592, 0.7487, 0.0416], ["P", "1a", 0.543, 0.2488, 0.9577], ["P", "1a", 0.751, 0.0395, 0.4591], ["P", "1a", 0.9563, 0.5428, 0.2508], ["O", "1a", 0.0467, 0.2624, 0.911], ["O", "1a", 0.0843, 0.935, 0.7407], ["O", "1a", 0.1154, 0.5079, 0.3117], ["O", "1a", 0.1942, 0.9901, 0.3843], ["O", "1a", 0.2378, 0.4514, 0.594], ["O", "1a", 0.2634, 0.9069, 0.0529], ["O", "1a", 0.3067, 0.1168, 0.5153], ["O", "1a", 0.3841, 0.1917, 0.9847], ["O", "1a", 0.4121, 0.7579, 0.5695], ["O", "1a", 0.4517, 0.5861, 0.2356], ["O", "1a", 0.5087, 0.3021, 0.1192], ["O", "1a", 0.5089, 0.6773, 0.8832], ["O", "1a", 0.566, 0.4149, 0.7611], ["O", "1a", 0.5915, 0.2355, 0.4487], ["O", "1a", 0.6173, 0.8211, 0.9981], ["O", "1a", 0.6761, 0.8821, 0.5054], ["O", "1a", 0.7423, 0.0866, 0.9317], ["O", "1a", 0.7575, 0.5639, 0.4139], ["O", "1a", 0.8206, 0.9908, 0.619], ["O", "1a", 0.8848, 0.5078, 0.6759], ["O", "1a", 0.9128, 0.0456, 0.2667], ["O", "1a", 0.9371, 0.7417, 0.0874], ["O", "1a", 0.9884, 0.3841, 0.1919], ["O", "1a", 0.9929, 0.6158, 0.8262]], "relaxed_in": "r²SCAN+U (U = 2.5 eV on Fe and 1 eV on V)", "starting_structure": "a calculated one from the Materials Project"}, "ground_state": {"method": "r²SCAN+U", "program": "dft", "energy_above_hull_meV_per_atom": 18}, "notes_on_the_results": {"notes": ["By their coarse meshes of k-points, the list's energies can be several meV off.", "The crystal's structure is within 0.1 Å of space group R3.", "The crystal's relaxation began in space group R3 with 36 atoms in the primitive cell, and didn't keep that symmetry.", "The magnetic order is undecided, since the lowest states are too close to rank with confidence. One of them has opposed spins and no net moment, and the values are for another. Spins are parallel out to 2.95 Å, and opposed in all of the V2–V3 pairs at 4.38 Å and in all of the Fe2–V1 pairs at 4.42 Å.", "No state is clearly lower than this one, of those found from 72 collinear starts. The list's distances and energies, per Fe or V atom, are from rougher runs with fewer k-points, on the structure relaxed from parallel spins. With the two compared states relaxed and with the full k-points, this state lies 3.3 meV per Fe or V atom below parallel spins. The list leaves out further states, from −2.9 up.", "The electrons with a U may settle in several states, and this is the lowest that a search found in this cell. The orbitals with a U have less symmetry than the starting structure, and the atoms were free to follow. A run that starts from free atoms' orbitals, with high parallel spins, ends instead in a metal. That lies 6 meV per atom above the lowest state that a search of the orbitals finds, with both on a starting guess that a learned potential had relaxed and DFT hadn't."]}}